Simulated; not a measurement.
{"formula": "Na2TlNiO4", "space_group": "P2/m", "property": "band gap", "method": {"name": "HSE06, without phonons or spin–orbit coupling", "program": "dft", "known_error": "In our tests on 44 magnetic insulators of 3d metals, HSE06 missed the measured gap, mostly an edge of absorption, by 0.7 eV on average, and was usually too wide."}, "notes": ["Whether the gap is direct is judged in the zone of the magnetic cell, which is twice as large as the crystal's primitive cell and folds its bands.", "Spin–orbit coupling, which is left out, may narrow this gap.", "In our tests on 202 insulators with thallium, it took 0.15 eV off the gap in the median, and up to 1.0.", "HSE06 can hold up moments and open a false gap in a compound that is really a metal, as many with one d electron or a mixed valence are.", "HSE06 with spin–orbit coupling isn't set up here for magnets.", "The remaining notes are on the crystal's structure and ground state.", "r²SCAN+U can choose the wrong magnetic order, or give one to a crystal that really has none."], "caution": "The crystal's structure or ground state is in some doubt; see the notes after the results.", "structure": {"cell": {"a": 5.457, "b": 3.222, "c": 5.615, "beta": 108.14}, "sites": [["Na", "1a", 0, 0, 0], ["Na", "1e", 0.5, 0.5, 0], ["Tl", "1f", 0, 0.5, 0.5], ["Ni", "1g", 0.5, 0, 0.5], ["O", "2m", 0.2848, 0, 0.71], ["O", "2n", 0.2805, 0.5, 0.2912]], "relaxed_in": "r²SCAN+U (U = 2.4 eV on Ni)", "starting_structure": "a calculated one from the Alexandria database"}, "values": {"band_gap_eV": 1.25, "gap_type": "indirect", "least_direct_gap_eV": 1.44, "band_gap_with_spin_orbit_eV": null, "sizes_of_the_largest_moments_within_atomic_spheres_μB": {"Ni": 0.97}}, "ground_state": {"method": "r²SCAN+U", "program": "dft", "energy_above_hull_meV_per_atom": 92, "band_gap_eV": 0.0, "band_gap_with_spin_orbit_eV": 0.0, "magnetic_order": "antiferromagnetic", "kind_of_order_is_decided_in_this_method": false}, "notes_on_the_results": {"notes": ["The structure was relaxed as a metal's, since r²SCAN+U leaves it no gap.", "The remaining notes are on the crystal's structure and ground state.", "The magnetic order is undecided, since the lowest states are too close to rank with confidence.", "The crystal comes out as a metal with its U, which suits insulators: a U favours moments, and an order of charges or orbitals that would open a gap can be missed."]}, "run_times": {"this_property": ["HSE06 single point with band energies, 2 runs (16 atoms, 75 k-points, bands at 5 k-points, spin-polarised): 2.1 to 2.2 min each on 16 vCPUs (Intel Xeon)."]}}